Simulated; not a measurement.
{"formula": "Zr4PtC2", "space_group": "Cmcm", "property": "relaxed structure and formation energy", "method": {"name": "r²SCAN", "program": "dft", "known_error": "On alloys and other crystals with few anions or none in our tests, it missed measured formation enthalpies by 0.05 eV per atom and volumes by 1.5% on average. Its competing phases and elements may have used any of our builds. Put on one zero, their energies agreed within 0.13 meV per atom in nine of ten, but about one magnetic run in fifty ended in another state."}, "notes": ["A learned potential took the relaxation's first steps, and DFT finished it. No distortion of lower symmetry was looked for, except any that an order of spins or orbitals brings, so the crystal may be unstable against one.", "The values with spin–orbit coupling rest on a further run, with no atom moved. All the others leave it out.", "The hull is built from a list of measured and predicted phases of these elements, in the same method. Most of those were relaxed by a learned potential and then loosely by DFT, which in a few left the potential's cell as it was.", "In our tests the cohesive energies of 22 transition metals missed by 0.4 eV per atom on average, and a compound carries its elements' errors in proportion.", "The states at the Fermi level are averaged over about 0.1 eV.", "A label such as Zr1 counts that element's sites, in the structure's order.", "The formation energy is relative to ω-Zr (lower in r²SCAN than its usual form), fcc Pt and graphite.", "Our list of phases has no other structure of this formula, so none was compared."], "values": {"formation_energy_eV_per_atom": -0.947, "energy_above_hull_meV_per_atom": 30, "cohesive_energy_eV_per_atom": 7.19, "band_gap_eV": 0.0, "states_at_fermi_level_per_eV_per_atom": 0.43, "unenhanced_sommerfeld_coefficient_mJ_per_K2_per_mol_of_atoms": 1.01, "density_g_per_cm3": 8.41, "volume_Å3_per_atom": 16.47, "magnetic_order": "none", "formation_energy_with_spin_orbit_eV_per_atom": -0.948, "band_gap_with_spin_orbit_eV": 0.0, "states_at_fermi_level_with_spin_orbit_per_eV_per_atom": 0.42, "dimensions_of_bonding": 3, "is_polar": false, "nearest_neighbours_Å": {"Zr–C": 2.29, "Zr–Pt": 2.65}, "neighbours": {"Zr1": "4 C at 2.39 Å, 2 Pt at 3.25 Å and 12 Zr (2 at 3.28, 6 at 3.39 and 4 at 3.54 Å)", "Zr2": "2 C at 2.41 Å (145° apart), 2 Pt at 2.65 Å and 10 Zr (4 at 3.27, 2 at 3.39 and 4 at 3.54 Å)", "Zr3": "3 C (1 at 2.29 and 2 at 2.33 Å), 2 Pt at 2.79 Å and 10 Zr at 3.11 to 3.43 Å", "Pt": "8 Zr (2 at 2.65, 4 at 2.79 and 2 at 3.25 Å)", "C": "6 Zr at 2.29 to 2.41 Å [CZr₆ octahedron, angles 85 to 95°]"}, "shortest_distances_of_other_pairs_Å": {"Pt–Pt": 3.39}, "lowest_mixture_of_other_formulas": [{"formula": "Zr3C2", "space_group": "Fddd", "share_of_atoms": 0.714, "formation_energy_eV_per_atom": -0.885, "structure_is_from": "OQMD"}, {"formula": "ZrPt", "space_group": "Cmcm", "share_of_atoms": 0.286, "formation_energy_eV_per_atom": -1.207, "structure_is_from": "the Materials Project"}], "energy_above_that_mixture_meV_per_atom": 30}, "structure": {"cell": {"a": 3.392, "b": 11.308, "c": 12.021}, "sites": [["Zr", "4a", 0, 0, 0], ["Zr", "4c", 0, 0.4289, 0.25], ["Zr", "8f", 0, 0.2665, 0.6075], ["Pt", "4c", 0, 0.1093, 0.25], ["C", "8f", 0, 0.3647, 0.0589]], "relaxed_in": "r²SCAN", "before_relaxation": {"source": "a calculated one from the Alexandria database", "space_group": "Cmcm", "cell": {"a": 3.398, "b": 11.362, "c": 12.078}, "sites": [["Zr", "4a", 0, 0, 0], ["Zr", "4c", 0, 0.4276, 0.25], ["Zr", "8f", 0, 0.2663, 0.6068], ["Pt", "4c", 0, 0.1092, 0.25], ["C", "8f", 0, 0.3647, 0.0594]]}}, "notes_on_the_results": {"notes": ["Through its 4 C, Zr1 shares edges with 4 Zr, and corners with 12 Zr (Zr–C–Zr 93 to 177°). Through its 2 C, Zr2 shares corners with 10 Zr (Zr–C–Zr 87 to 169°). Through its 3 C, Zr3 shares edges with 3 Zr, and corners with 9 Zr (Zr–C–Zr 87 to 177°). That count leaves out Pt.", "No lower state came from starting with parallel spins."]}, "run_times": {"relaxation_and_ground_state": ["The learned potential PET-MAD, first guess at the structure, which DFT may not use (14 atoms): 14 s on 4 vCPUs (AMD EPYC).", "r²SCAN single point, 2 runs (14 atoms): 12 s (225 k-points, light settings) and 20 s (48 k-points, spin-polarised) on 4 vCPUs (AMD EPYC).", "r²SCAN single point, 3 runs (14 atoms): from 13 s (225 k-points, spin-polarised, light settings) to 17 s (450 k-points) on 16 vCPUs (AMD EPYC), summing to 44 s.", "r²SCAN relaxation, 2 runs (14 atoms): 16 s (192 k-points, 6 steps) and 21 s (450 k-points, 4 steps) on 16 vCPUs (AMD EPYC).", "r²SCAN single point with band energies (14 atoms, 192 k-points, bands at 198 k-points): 19 s on 16 vCPUs (AMD EPYC).", "r²SCAN single point with density of states (14 atoms, 96 k-points, 768-point k-mesh for the density of states): 9 s on 16 vCPUs (AMD EPYC).", "r²SCAN+SOC single point with density of states (14 atoms, 96 k-points, 768-point k-mesh for the density of states): 39 s on 16 vCPUs (AMD EPYC).", "Together these used 43 vCPU-minutes."]}}